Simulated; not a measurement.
{"formula": "SrSiO3", "space_group": "P-1", "property": "point defect", "of": {"defect": "C on O's site", "site": ["O", "2i", 0.4403, 0.6866, 0.8612]}, "method": {"name": "r²SCAN supercell at one k-point, searched from several starting structures in PBEsol, relaxed in VASP, given its energies by single points in our DFT code, corrected for its size, and set against HSE06's band edges", "program": "VASP 6.6.1 for the supercells' structures, with our DFT code for their energies, our DFT code for the band edges and the permittivity, and pydefect 0.10.1 for the correction", "known_error": "Twenty-four acceptors' levels were 0.26 eV from measured ones on average, and mostly too deep; formation energies were 0.5 eV off for Schottky and Frenkel pairs, nearly all in halides, and a like calculation of neutral oxygen vacancies was 0.8 eV off. All those tests but the oxygen vacancies' had VASP's energies for the supercells, and not our DFT code's. The cells weren't relaxed again in our DFT code, which would usually change the energies only slightly."}, "notes": ["The remaining notes are on the crystal's structure and ground state.", "A real form can lie above another if it is made at high pressure or temperature. DFT can also misrank two forms, as r²SCAN puts rutile above anatase, and hcp Co above bcc.", "The gap in r²SCAN is typically 20 to 30% too narrow, by our tests."], "caution": "Some of these results are doubtful; see the notes after them.", "structure": {"cell": {"a": 6.944, "b": 6.957, "c": 9.705, "alpha": 69.54, "beta": 83.24, "gamma": 75.49}, "sites": [["Sr", "2i", 0.0789, 0.4124, 0.3373], ["Sr", "2i", 0.2402, 0.251, 0.9976], ["Sr", "2i", 0.4127, 0.7704, 0.349], ["Si", "2i", 0.0445, 0.0179, 0.7044], ["Si", "2i", 0.2691, 0.7698, 0.9786], ["Si", "2i", 0.3849, 0.6636, 0.7071], ["O", "2i", 0.0318, 0.7413, 0.3943], ["O", "2i", 0.1335, 0.6034, 0.0554], ["O", "2i", 0.1363, 0.1009, 0.2611], ["O", "2i", 0.1373, 0.9937, 0.862], ["O", "2i", 0.2342, 0.8939, 0.622], ["O", "2i", 0.2731, 0.4756, 0.7377], ["O", "2i", 0.3822, 0.8371, 0.0824], ["O", "2i", 0.4254, 0.3718, 0.4004], ["O", "2i", 0.4403, 0.6866, 0.8612]], "relaxed_in": "r²SCAN", "starting_structure": "a calculated one from the Materials Project"}, "values": {"host_band_gap_eV": 6.19, "stable_charges": null, "transition_levels": [{"charges": "+4/+3", "above_valence_band_eV": 0.57, "below_conduction_band_eV": 5.62}, {"charges": "+3/+2", "above_valence_band_eV": 0.81, "below_conduction_band_eV": 5.38}, {"charges": "+2/+1", "above_valence_band_eV": 1.32, "below_conduction_band_eV": 4.87}, {"charges": "+1/0", "above_valence_band_eV": null, "below_conduction_band_eV": null}, {"charges": "0/-1", "above_valence_band_eV": null, "below_conduction_band_eV": null}, {"charges": "-1/-2", "above_valence_band_eV": 3.73, "below_conduction_band_eV": 2.46}], "formation_energy_with_fermi_level_at_valence_band_top_eV": {"+4": -1.91, "+3": -1.33, "+2": -0.52, "+1": null, "0": null, "-1": 7.03, "-2": 10.76}, "formation_energy_with_fermi_level_in_mid_gap_eV": null, "growth_for_these_energies": {"favours_the_defect": "most", "chemical_potentials_from_elements_at_0_K_eV": {"C": 0.0, "O": -4.43}, "in_equilibrium_with": ["elemental C", "solid Sr₂SiO₄ from the Materials Project", "solid SiC from the Materials Project"]}, "unpaired_electrons": {"+4": 0, "+3": 1, "+2": 0, "+1": null, "0": 0, "-1": 1, "-2": 0}}, "ground_state": {"method": "r²SCAN", "program": "our DFT code", "energy_above_hull_meV_per_atom": 16, "magnetic_order": "none"}, "notes_on_the_results": {"notes": ["Charges from +4 to −2 were calculated, in a supercell of 90 atoms whose images lie 11.0 Å apart. There, at one mean-value k-point, away from Γ, VASP relaxed 25 defect structures with PBEsol, and then, with r²SCAN, the best at each charge that the defect held. A relaxation stops, often at its first step in the second functional, once it is predicted to gain under 4 meV more in the first or 8 meV in the second, and that gain is counted. One that runs out of steps may have up to 50 meV left. The size correction (after Kumagai and Oba) uses a static permittivity of 7.7 to 8.3 by axis. Of three sites it is on the one that is lowest at a charge of −2, by 1.90 and 2.24 eV in PBEsol. Its other charges were started only there, and on another site its levels may differ. Of the nine sites that O has, only three were calculated.", "Aligned by the mean electrostatic potential, HSE06's valence-band top lies 0.81 eV below r²SCAN's, and its conduction-band bottom 0.23 eV above r²SCAN's, whose gap is 5.15 eV with the supercell's settings. Unless it is said below, a deep level stays put while those edges move, so its depth changes by that edge's shift.", "The formation energies and levels are from single points in our DFT code with r²SCAN, at the same k-point, on the structures that VASP relaxed: the perfect cell's and the defect's at charges of +4, +3, +2, +1, 0, −1 and −2. The elements' energies are our DFT code's too, as the chemical potentials are. The structures, the spins, the orbitals that decide which states count and the relaxation that follows a capture are VASP's. So are r²SCAN's own gap and band edges above, and the energy by which the perfect crystal traps a carrier, which therefore compares only roughly with the energies here.", "At a charge of −2, it has 3 Si at 1.79 to 1.84 Å, where O had 2 Si at 1.66 to 1.69 Å, and lies 0.4 Å off the site, and one Si atom has moved 1.0 Å towards the defect's site. At a charge of −1, with one unpaired electron and 61% of the atoms' spin on one C, it has 3 Si at 1.83 to 1.88 Å, where O had 2 Si at 1.66 to 1.69 Å, and lies 0.4 Å off the site, and one Si atom has moved 1.0 Å towards the defect's site. At a charge of +1, with one unpaired electron and 67% of the atoms' spin on one C, it has 1 O at 1.45 Å, where O had 2 Si at 1.66 to 1.69 Å (of which 2 Si are now 1.87 to 1.90 Å away), and lies 0.5 Å off the site, and one O atom has moved 1.3 Å towards the defect's site. At a charge of +2, it has 1 O at 1.34 Å, where O had 2 Si at 1.66 to 1.69 Å (of which 2 Si are now 1.89 to 1.94 Å away), and lies 0.4 Å off the site, and one O atom has moved 1.5 Å towards the defect's site. At a charge of +3, with one unpaired electron and 68% of the atoms' spin on one C, it has 1 O at 1.26 Å, where O had 2 Si at 1.66 to 1.69 Å (of which 2 Si are now 1.90 to 3.55 Å away), and lies 1.0 Å off the site, and one O atom has moved 1.1 Å towards the defect's site.", "The following capture's numbers are only for information, and aren't settled, since the energy of one of its two charges isn't. At a charge of 0 the defect can capture an electron from the conduction-band bottom, which frees 3.25 eV. Its luminescence isn't settled, since with the atoms held the charge of −1 didn't stay on the defect, so these numbers are only for information. The atoms then move, and give 3.82 eV to phonons, which is more than that, so it gives off no light. Of that relaxation, 0.38 eV is the correction for the cell's size, mostly for the ions' polarisation beyond it. The motion and its forces are only those within the cell. By the forces that set off that motion, the phonons' mean energy is 8 meV, and so the Huang–Rhys factor is 452. The two states' parabolas cross 0.02 eV up, which is the classical barrier to capture without light. Any error in HSE06's gap passes into these energies. This capture is at the level (0/−1), 2.94 eV above the valence-band top and 3.25 eV below the conduction-band bottom. That isn't among the levels above, since the state at a charge of 0 misses being stable by 0.17 eV where it comes nearest. In that state, it has 1 O at 1.56 Å and 2 Si at 1.82 to 1.86 Å, where O had 2 Si at 1.66 to 1.69 Å, and lies 0.4 Å off the site, and one O atom has moved 1.2 Å towards the defect's site.", "The closed shell at a charge of 0 came out unstable beside a stable open one, from whose structure it wasn't started. So a lower form or spin of it may have been missed, and its energy and levels aren't settled. That charge may be the lowest in mid-gap, so the energy there isn't settled.", "These numbers aren't settled, and are only for information. With the Fermi level at the valence-band top, the formation energy came out at 4.09 eV at a charge of 0.", "O₂ is taken as no richer than at 1000 K and 1 bar, and all else is at 0 K. With the Fermi level near enough to the valence-band top, or less than 0.81 eV below the conduction-band bottom, its energy is below zero, so it would form until it had pushed the Fermi level back.", "The size correction reaches 3.2 eV, so the energy at a charge of +4 and +3 is less sure. The level (+4/+3) lies inside r²SCAN's own valence band, and would leave the gap if it moved with that edge to HSE06's. By this method, the last hole at a charge of +4 and +3 is bound hardly more deeply, if at all, than one that traps itself in the perfect crystal, which gains 0.95 eV with its self-interaction avoided. So it may belong or pass to the host, and those charges may not be stable. The charge +3 is stable by only 0.12 eV, which is within this method's error, so it may not be stable at all. Its structure at a charge of +4 isn't described here, and may differ by bonds that are broken or made. No charge more positive than +4 was calculated, though it may reach one, so a level may be missing, and the formation energy too high. Only the nearest neighbours are listed, so longer bonds may be left out. HSE06 often makes so wide a gap too narrow, by a few tenths of an eV or, in the widest, by over 2 eV, so levels may lie further from one edge or both than is given, and one just inside the true gap may be missed. The edges' error also passes into the formation energies of charged states, and of those with a shallow or localised carrier.", "With two or more holes, this defect may have a lower structure than the search found, since the atoms around it can then bond or move in more ways than were tried. So the values that this is likeliest to change aren't given, and the others are for the structures that were found.", "The remaining notes are on the crystal's structure and ground state.", "The crystal lies 16 meV per atom above another structure of this formula, a measured one (COD 2006166) in space group C2/c."]}, "run_times": {"this_property": ["Our DFT code, r²SCAN single point (30 atoms, 24 k-points): 8 s on 16 vCPUs (AMD EPYC).", "Our DFT code, r²SCAN single point, 8 runs (90 atoms, 1 k-point): from 24 s to 2.1 min (spin-polarised, charged cell) on 4 vCPUs (Intel Xeon), summing to 8.3 min.", "Our DFT code, HSE06 single point with band energies (30 atoms, 18 k-points, bands at 3 k-points): 2.3 min on 16 vCPUs (AMD EPYC).", "Our DFT code, r²SCAN single point with band energies (30 atoms, 60 k-points, bands at 4 k-points): 12 s on 16 vCPUs (AMD EPYC).", "Our DFT code, r²SCAN DFPT Γ-point phonons, permittivity and Born charges with their ground state (30 atoms, 24 k-points, further k-points of its own for the field's response): 94 s on 16 vCPUs (AMD EPYC).", "pydefect, finite-size charge corrections, 31 runs: 2 to 4 s each on 4 vCPUs, summing to 79 s.", "Its runs, timed or not, include those on the perfect crystal, and any on an element, but not those behind its hull of competing phases."]}}